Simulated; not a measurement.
{"material": "amorphous Mg₀.₉B₀.₁O₀.₇₆N₀.₁₉ on Ge", "family": "amorphous insulators on silicon, germanium and other cubic channels", "design": {"channel": "Ge", "host": "Mg", "guest": "B", "share": 0.1, "nitrogen": 0.2}, "what": "one cell of amorphous Mg₀.₉B₀.₁O₀.₇₆N₀.₁₉", "formula": "Mg62B7N13O53", "method": "Quenched from the melt with the learned potential PET-MAD, which also gave the vibrations, and relaxed with its cell in r²SCAN (our DFT code). The gap with vibrations is from one snapshot, so its difference from the gap at rest is noisy. A gap is at Γ. It passes over one filled level for every 20 anions, and up to as many empty ones that are spread over fewer than ten atoms. The optical permittivity is from r²SCAN in VASP.", "check_against_measurements": {"summary": "This method failed its check, against internal photoemission from one group on 12 channels and photoemission from seven groups on silicon. Between channels, a change in the insulator's conduction edge over the channel's valence edge was 0.68 eV off (root mean square), where 0.5 was allowed and predicting no change gives 0.70. A change of insulator was 0.69 eV off for electrons, against 0.64, and 0.87 for holes, against 0.92. Without silica, both were about twice as far off as predicting no change. Against internal photoemission, the conduction edges of insulators other than silica lay 0.5 eV too low on silicon, on average, and 0.5 eV too high on germanium. Barriers for holes were 0.7 eV too high on average, and Al₂O₃'s and HfO₂'s on silicon 0.9 to 2.3 eV too high. Nine of the alloy channels weren't compared, SiGe among them. The channel's gap, which the barrier for electrons subtracts, is unchecked, as are the density, the permittivity and the bonds.", "properties": {}}, "caveats": ["By our own rule, a cell is partly crystallised if its cations' strongest Bragg peak is over half a perfect crystal's. Glassy ones have 0.15 to 0.4 of it, and some lie between.", "The hybrid's gaps of these glasses can miss those of real films by about 2 eV either way. Silica's is 9.9 eV against a measured 8.9 (Afanas'ev and Stesmans, 2000)."], "quench_ps": 14.1, "partly_crystallised": false, "density_g_cm3": 2.707, "optical_permittivity_zz": 3.169, "gap_ev": {"r2scan": 2.48, "hse06": 3.265, "dielectric_dependent_pbe0": 4.508, "dielectric_dependent_pbe0_with_vibrations": 4.317}, "cations": {"B": {"anions_around": 2.571, "median_bond_angstrom": 1.378}, "Mg": {"anions_around": 4.403, "median_bond_angstrom": 2.042}}, "largest_force_left_ev_angstrom": 0.054, "structure_from_learned_potential": {"lattice_angstrom": [[11.722, 0.0, 0.0], [0.0, 11.722, 0.0], [0.0, 0.0, 11.722]], "sites_fractional": [["Mg", 0.4458, 0.0337, 0.2828], ["O", 0.7776, 0.924, 0.8398], ["Mg", 0.0164, 0.6696, 0.0097], ["O", 0.6839, 0.4319, 0.8694], ["O", 0.4411, 0.9672, 0.1293], ["Mg", 0.6811, 0.5966, 0.4516], ["O", 0.5766, 0.6872, 0.2319], ["Mg", 0.4413, 0.9202, 0.9571], ["Mg", 0.3604, 0.2964, 0.6258], ["O", 0.7015, 0.864, 0.6654], ["N", 0.9215, 0.7868, 0.0942], ["Mg", 0.0403, 0.4459, 0.8589], ["Mg", 0.9008, 0.4887, 0.6048], ["Mg", 0.045, 0.2721, 0.5846], ["N", 0.8244, 0.339, 0.6512], ["O", 0.6677, 0.122, 0.504], ["Mg", 0.4886, 0.194, 0.8377], ["Mg", 0.114, 0.3199, 0.2429], ["O", 0.4908, 0.186, 0.2455], ["Mg", 0.3922, 0.8862, 0.4549], ["N", 0.1488, 0.9372, 0.1626], ["O", 0.9394, 0.0413, 0.9518], ["Mg", 0.6625, 0.8065, 0.316], ["O", 0.2037, 0.4491, 0.9209], ["Mg", 0.6718, 0.3917, 0.2451], ["N", 0.207, 0.9444, 0.7385], ["O", 0.7556, 0.3656, 0.0946], ["N", 0.9892, 0.2828, 0.7958], ["O", 0.9319, 0.5434, 0.9483], ["Mg", 0.3093, 0.5011, 0.806], ["Mg", 0.8959, 0.6476, 0.8179], ["Mg", 0.1207, 0.6656, 0.7262], ["O", 0.396, 0.1392, 0.7045], ["B", 0.7166, 0.1454, 0.1459], ["O", 0.5389, 0.306, 0.6442], ["O", 0.3843, 0.7464, 0.5429], ["Mg", 0.8897, 0.598, 0.3201], ["Mg", 0.5316, 0.3747, 0.4851], ["Mg", 0.1914, 0.9549, 0.3389], ["Mg", 0.2631, 0.1751, 0.4466], ["O", 0.2567, 0.663, 0.8196], ["Mg", 0.2772, 0.6304, 0.9984], ["O", 0.2933, 0.1731, 0.0751], ["Mg", 0.798, 0.7792, 0.5466], ["Mg", 0.8944, 0.2989, 0.162], ["O", 0.3786, 0.6004, 0.1359], ["Mg", 0.2037, 0.3254, 0.0347], ["Mg", 0.5377, 0.7908, 0.6097], ["Mg", 0.6355, 0.8246, 0.8255], ["O", 0.7376, 0.6858, 0.8583], ["Mg", 0.7809, 0.4957, 0.9937], ["O", 0.6884, 0.6145, 0.0833], ["Mg", 0.0271, 0.6337, 0.495], ["Mg", 0.3058, 0.8629, 0.1494], ["B", 0.8416, 0.8052, 0.1812], ["Mg", 0.4316, 0.5893, 0.5846], ["B", 0.7996, 0.8998, 0.7233], ["O", 0.3295, 0.0301, 0.4006], ["O", 0.6723, 0.3323, 0.4028], ["O", 0.3304, 0.7983, 0.9879], ["Mg", 0.4141, 0.715, 0.8185], ["Mg", 0.4537, 0.5702, 0.3058], ["O", 0.3938, 0.0821, 0.9286], ["O", 0.605, 0.9697, 0.3173], ["O", 0.1471, 0.1715, 0.3199], ["N", 0.0507, 0.2478, 0.0951], ["Mg", 0.7497, 0.7611, 0.0101], ["Mg", 0.6743, 0.3268, 0.7383], ["Mg", 0.6535, 0.297, 0.9744], ["B", 0.2942, 0.1356, 0.9637], ["O", 0.197, 0.2167, 0.602], ["O", 0.7472, 0.8781, 0.1627], ["Mg", 0.221, 0.1172, 0.7336], ["Mg", 0.2497, 0.7099, 0.4423], ["O", 0.2045, 0.1664, 0.8957], ["Mg", 0.1054, 0.8865, 0.6118], ["O", 0.1349, 0.7253, 0.5733], ["Mg", 0.1581, 0.1123, 0.1574], ["N", 0.9667, 0.4168, 0.2926], ["Mg", 0.531, 0.1341, 0.5994], ["Mg", 0.006, 0.103, 0.3657], ["O", 0.2869, 0.5627, 0.3752], ["O", 0.8133, 0.924, 0.4467], ["O", 0.5284, 0.5381, 0.4603], ["O", 0.0385, 0.7595, 0.8614], ["Mg", 0.9547, 0.8567, 0.3704], ["Mg", 0.4691, 0.1587, 0.0818], ["B", 0.6652, 0.6154, 0.1983], ["Mg", 0.9108, 0.0141, 0.5497], ["O", 0.497, 0.9587, 0.5691], ["O", 0.2961, 0.8195, 0.3224], ["O", 0.4838, 0.3005, 0.9802], ["Mg", 0.7815, 0.0059, 0.2953], ["Mg", 0.6062, 0.9485, 0.1201], ["Mg", 0.4483, 0.4512, 0.0616], ["O", 0.9337, 0.1716, 0.4999], ["B", 0.9, 0.3068, 0.7314], ["N", 0.9111, 0.898, 0.6761], ["Mg", 0.6496, 0.9561, 0.4937], ["N", 0.7708, 0.1744, 0.2415], ["O", 0.7243, 0.5541, 0.2784], ["Mg", 0.0301, 0.1811, 0.936], ["Mg", 0.252, 0.4408, 0.4858], ["O", 0.3242, 0.4677, 0.6454], ["O", 0.2568, 0.387, 0.1853], ["O", 0.476, 0.8684, 0.7963], ["O", 0.148, 0.6468, 0.1051], ["Mg", 0.966, 0.9147, 0.8425], ["N", 0.0589, 0.436, 0.5007], ["Mg", 0.6231, 0.1795, 0.3483], ["O", 0.9985, 0.5534, 0.7249], ["Mg", 0.2364, 0.5522, 0.2153], ["Mg", 0.9809, 0.9622, 0.1019], ["N", 0.3693, 0.3111, 0.4485], ["N", 0.8518, 0.6169, 0.5013], ["Mg", 0.781, 0.2491, 0.5038], ["Mg", 0.3942, 0.3219, 0.2769], ["Mg", 0.6074, 0.5715, 0.8316], ["N", 0.6591, 0.1077, 0.0546], ["O", 0.5293, 0.6528, 0.7097], ["O", 0.8303, 0.7548, 0.2867], ["O", 0.5889, 0.8276, 0.9961], ["O", 0.5116, 0.4319, 0.2172], ["O", 0.9395, 0.9905, 0.2622], ["O", 0.0439, 0.7075, 0.3447], ["O", 0.4561, 0.5775, 0.9246], ["Mg", 0.7652, 0.0768, 0.9117], ["Mg", 0.0906, 0.771, 0.1974], ["O", 0.0622, 0.9597, 0.462], ["Mg", 0.5034, 0.6901, 0.064], ["Mg", 0.205, 0.8296, 0.8688], ["B", 0.0094, 0.4228, 0.3973], ["O", 0.6403, 0.7662, 0.4736], ["Mg", 0.3816, 0.9635, 0.6998], ["O", 0.661, 0.1887, 0.8341]]}, "structure_after_r2scan": {"lattice_angstrom": [[11.527, 0.02, 0.048], [0.02, 11.782, -0.008], [0.048, -0.008, 11.8]], "sites_fractional": [["Mg", 0.4431, 0.0337, 0.2797], ["O", 0.7788, 0.9262, 0.8372], ["Mg", 0.0154, 0.6698, 0.0101], ["O", 0.6867, 0.4314, 0.8684], ["O", 0.4408, 0.9675, 0.1267], ["Mg", 0.6791, 0.5992, 0.4505], ["O", 0.5745, 0.6867, 0.2342], ["Mg", 0.4413, 0.9199, 0.9556], ["Mg", 0.3546, 0.2966, 0.6267], ["O", 0.7037, 0.8607, 0.6661], ["N", 0.9202, 0.7843, 0.0974], ["Mg", 0.0417, 0.4465, 0.8612], ["Mg", 0.9029, 0.4901, 0.6042], ["Mg", 0.0385, 0.2737, 0.5755], ["N", 0.8322, 0.3365, 0.6489], ["O", 0.6652, 0.1234, 0.504], ["Mg", 0.4882, 0.1978, 0.8349], ["Mg", 0.1153, 0.3189, 0.241], ["O", 0.4884, 0.1854, 0.2443], ["Mg", 0.4015, 0.8861, 0.4521], ["N", 0.1501, 0.9358, 0.1628], ["O", 0.9434, 0.039, 0.951], ["Mg", 0.6572, 0.8075, 0.3172], ["O", 0.208, 0.4503, 0.9236], ["Mg", 0.6734, 0.3921, 0.2471], ["N", 0.1955, 0.9461, 0.7456], ["O", 0.7548, 0.3657, 0.0946], ["N", 0.9875, 0.2841, 0.8061], ["O", 0.9324, 0.5439, 0.9498], ["Mg", 0.3168, 0.5013, 0.8082], ["Mg", 0.8981, 0.6477, 0.8194], ["Mg", 0.1233, 0.6626, 0.7234], ["O", 0.3903, 0.1401, 0.7053], ["B", 0.7158, 0.1453, 0.1464], ["O", 0.5376, 0.3052, 0.6487], ["O", 0.383, 0.7497, 0.5435], ["Mg", 0.8902, 0.5994, 0.3183], ["Mg", 0.5306, 0.3762, 0.4894], ["Mg", 0.1947, 0.9512, 0.338], ["Mg", 0.2618, 0.1737, 0.4472], ["O", 0.2579, 0.6619, 0.8189], ["Mg", 0.2781, 0.6257, 0.9981], ["O", 0.2946, 0.1703, 0.0738], ["Mg", 0.7961, 0.7792, 0.545], ["Mg", 0.8942, 0.2976, 0.162], ["O", 0.3789, 0.5986, 0.1361], ["Mg", 0.2056, 0.323, 0.0329], ["Mg", 0.5362, 0.794, 0.6161], ["Mg", 0.6389, 0.8252, 0.8255], ["O", 0.738, 0.6857, 0.8598], ["Mg", 0.7803, 0.495, 0.9949], ["O", 0.6854, 0.6143, 0.0837], ["Mg", 0.0287, 0.6343, 0.4914], ["Mg", 0.3083, 0.8595, 0.148], ["B", 0.8391, 0.8046, 0.1844], ["Mg", 0.4295, 0.5934, 0.5861], ["B", 0.8031, 0.9011, 0.7224], ["O", 0.3304, 0.0288, 0.4022], ["O", 0.6718, 0.3335, 0.4043], ["O", 0.3334, 0.7942, 0.9864], ["Mg", 0.4164, 0.7147, 0.8239], ["Mg", 0.4526, 0.5696, 0.3064], ["O", 0.397, 0.0813, 0.9259], ["O", 0.5992, 0.9691, 0.3232], ["O", 0.149, 0.1726, 0.318], ["N", 0.0514, 0.2461, 0.0969], ["Mg", 0.752, 0.7608, 0.0108], ["Mg", 0.6781, 0.3252, 0.7388], ["Mg", 0.6551, 0.2966, 0.9735], ["B", 0.2962, 0.1356, 0.9623], ["O", 0.1904, 0.2151, 0.6013], ["O", 0.7434, 0.8768, 0.166], ["Mg", 0.2122, 0.1194, 0.7349], ["Mg", 0.2508, 0.7126, 0.4398], ["O", 0.2067, 0.1713, 0.8955], ["Mg", 0.1016, 0.8861, 0.6113], ["O", 0.134, 0.7257, 0.5729], ["Mg", 0.1588, 0.1104, 0.1568], ["N", 0.9693, 0.4212, 0.2899], ["Mg", 0.5252, 0.1344, 0.5975], ["Mg", 0.006, 0.1012, 0.3605], ["O", 0.2838, 0.5632, 0.3745], ["O", 0.8121, 0.9248, 0.4473], ["O", 0.5257, 0.5381, 0.4619], ["O", 0.0372, 0.7587, 0.8615], ["Mg", 0.954, 0.8577, 0.3694], ["Mg", 0.4711, 0.1579, 0.0807], ["B", 0.664, 0.6152, 0.1989], ["Mg", 0.911, 0.0156, 0.5461], ["O", 0.495, 0.9607, 0.5737], ["O", 0.3056, 0.8194, 0.3203], ["O", 0.4825, 0.3014, 0.9807], ["Mg", 0.7774, 0.0064, 0.2964], ["Mg", 0.6068, 0.9478, 0.1149], ["Mg", 0.4452, 0.4482, 0.0673], ["O", 0.9321, 0.1706, 0.4928], ["B", 0.9032, 0.3072, 0.7349], ["N", 0.9157, 0.9032, 0.673], ["Mg", 0.6484, 0.9577, 0.4961], ["N", 0.768, 0.1745, 0.2424], ["O", 0.7249, 0.5538, 0.2773], ["Mg", 0.0296, 0.1814, 0.9402], ["Mg", 0.2524, 0.4416, 0.4851], ["O", 0.322, 0.469, 0.6461], ["O", 0.2598, 0.3868, 0.1827], ["O", 0.4749, 0.8673, 0.7947], ["O", 0.1476, 0.6466, 0.1048], ["Mg", 0.9832, 0.9222, 0.8333], ["N", 0.0593, 0.4373, 0.4982], ["Mg", 0.6192, 0.1821, 0.35], ["O", 0.9999, 0.5511, 0.726], ["Mg", 0.2337, 0.5513, 0.2148], ["Mg", 0.9797, 0.9599, 0.1002], ["N", 0.3696, 0.3095, 0.4507], ["N", 0.8515, 0.6176, 0.5008], ["Mg", 0.7797, 0.2493, 0.5033], ["Mg", 0.3945, 0.3212, 0.2791], ["Mg", 0.6092, 0.5705, 0.8311], ["N", 0.6598, 0.1075, 0.0544], ["O", 0.5291, 0.6518, 0.7106], ["O", 0.8285, 0.7554, 0.2899], ["O", 0.5895, 0.827, 0.994], ["O", 0.5118, 0.4313, 0.2204], ["O", 0.9372, 0.989, 0.2603], ["O", 0.047, 0.7103, 0.3441], ["O", 0.4563, 0.5757, 0.9245], ["Mg", 0.7684, 0.0753, 0.9111], ["Mg", 0.0884, 0.7713, 0.1947], ["O", 0.0637, 0.9589, 0.4592], ["Mg", 0.5057, 0.6874, 0.0637], ["Mg", 0.205, 0.8244, 0.8693], ["B", 0.0113, 0.4263, 0.3944], ["O", 0.6358, 0.7677, 0.4747], ["Mg", 0.3761, 0.9649, 0.7029], ["O", 0.6638, 0.1889, 0.835]]}, "run_times": ["r²SCAN and HSE06 on the channel's crystal in our DFT code (8 atoms): 44 s on 16 vCPUs (Intel Xeon).", "melt, quench and vibrations of the glass with PET-MAD, 6 runs (135 atoms): 2,347 to 3,292 s each on 4 vCPUs (AMD EPYC, Intel Xeon).", "r²SCAN relaxation of the glass in our DFT code, 6 runs (135 atoms): 125 to 458 s each on 16 vCPUs (AMD EPYC, Intel Xeon).", "levels of the glass in our DFT code, once with HSE06 and twice with dielectric-dependent PBE0, 6 runs (135 atoms): 341 to 858 s each on 16 vCPUs (AMD EPYC, Intel Xeon).", "melt and quench of the insulator on the channel with PET-MAD, 10 runs (271 atoms): 1,318 to 2,472 s each on 16 vCPUs (AMD EPYC).", "r²SCAN relaxation of the stack in our DFT code, 10 runs (271 atoms): 247 to 940 s each on 16 vCPUs (AMD EPYC, Intel Xeon)."]}